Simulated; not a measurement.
{"formula": "Ba2AuAs2", "space_group": "C2/m", "property": "Bader charges", "method": {"name": "r²SCAN+rVV10, with Bader's analysis of the density", "program": "our DFT code", "known_error": "In our tests on over 100 crystals, our DFT code's and VASP's mean charges of an element differed by 0.01 e in the median, and by about 0.3 e at most, in perchlorates, where our DFT code's match a calculation with all the electrons."}, "notes": ["Sites are numbered by element in the order of the structure's list, and are given only where an element's atoms differ by 0.05 e or more.", "A Bader charge is not an oxidation state: in a salt it's usually smaller, and in an alloy it also counts how the atoms share the space.", "Our own script averages the atoms' charges, and gives any maximum of the density on a bond between two like atoms of a non-metal or metalloid to those atoms.", "Electrons between the atoms, as in an electride, count as an atom's unless the density has a maximum there.", "The values leave out spin–orbit coupling."], "structure": {"cell": {"a": 11.94, "b": 4.526, "c": 11.589, "beta": 110.19}, "sites": [["Ba", "4i", 0.0819, 0, 0.4035], ["Ba", "4i", 0.3031, 0, 0.854], ["Au", "4i", 0.4258, 0, 0.1814], ["As", "4i", 0.0489, 0, 0.9196], ["As", "4i", 0.3409, 0, 0.3586]], "relaxed_in": "r²SCAN+rVV10", "starting_structure": "a calculated one from the Alexandria database"}, "values": {"mean_charges_e": {"Ba": 1.31, "Au": -0.63, "As": -0.99}, "charges_of_unlike_sites_e": {"As1": -0.63, "As2": -1.36}, "mean_basin_volumes_Å3": {"Ba": 27.6, "Au": 27.6, "As": 32.1}}, "ground_state": {"method": "r²SCAN+rVV10", "program": "our DFT code", "energy_above_hull_meV_per_atom": 54, "magnetic_order": "none"}, "run_times": {"this_property": ["Our DFT code, r²SCAN+rVV10 single point with Bader charges (10 atoms, 384 k-points): 23 s on 16 vCPUs (AMD EPYC)."]}}